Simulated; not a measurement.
{"formula": "KLa2NbO6", "space_group": "C2/m", "property": "lattice thermal conductivity", "of": {"temperature_K": 600}, "method": {"name": "the phonons' Boltzmann equation with three-phonon, four-phonon and isotope scattering, and wave-like tunnelling between branches, on forces from r²SCAN", "program": "The DFT code, phono3py 4.13 and FourPhonon 1.3, with our own scripts for the force constants", "known_error": "In our test of r²SCAN near 300 K on 7 crystals with such strongly damped phonons, it was typically a factor of 1.4 from the measured value, and mostly too low."}, "notes": ["The crystal is taken as perfectly ordered, and any mixing of its elements on one kind of site, as in a solid solution, would usually lower the conductivity, and greatly if their masses differ widely.", "The conductivity is a mean over directions, for the perfect lattice as it is at 0 K, whether or not that survives to this temperature.", "The force constants were fitted to the forces in 70 randomly displaced supercells, with Born charges found by perturbation theory with r²SCAN.", "The strongest bonds set the cubic forces' share, which says little of a loosely held atom.", "The carriers' medians are weighted by the heat that each mode carries, and that of the free path needn't be the product of the other two. These medians follow whichever modes still carry the heat, so more scattering can raise them.", "Branches are counted from the lowest at each wavevector.", "The phonons' mesh has 270 wavevectors, and a listed mode's share of the heat is that of all its equivalent wavevectors together. The modes nearest Γ also stand for the longer waves that the mesh misses, so their shares, and those of the lowest frequencies, depend on the mesh.", "Tunnelling between branches is in the conductivity, and is left out of the shares of the heat and of the medians.", "An element's sites are numbered in the order in which the structure lists them.", "Wavevectors q are in the reciprocal axes of the conventional cell.", "The remaining notes are on the crystal's structure and ground state.", "In a wide-gap oxide of Ti, V, Nb, Ta, Mo or W, the gap in r²SCAN is typically 0 to 15% below the measured edge of absorption, by our tests."], "caution": "Some of these results are doubtful; see the notes after them.", "structure": {"cell": {"a": 12.763, "b": 5.788, "c": 8.9, "beta": 106.1}, "sites": [["K", "4i", 0.1149, 0, 0.4818], ["La", "4i", 0.1299, 0, 0.9279], ["La", "4i", 0.4105, 0, 0.7931], ["Nb", "4i", 0.3411, 0, 0.2973], ["O", "4g", 0, 0.2524, 0], ["O", "4i", 0.3224, 0, 0.4942], ["O", "8j", 0.0489, 0.2702, 0.7058], ["O", "8j", 0.2375, 0.2307, 0.1691]], "relaxed_in": "r²SCAN", "starting_structure": "a calculated one from the Materials Project"}, "values": {"conductivity_W_per_m_K": 2.2, "conductivity_by_axis_W_per_m_K": {"a": 2.3, "b": 2.6, "c": 1.9}, "principal_conductivities_W_per_m_K": [1.8, 2.3, 2.6], "isotopically_pure_conductivity_W_per_m_K": 2.2, "conductivity_in_100_nm_grains_W_per_m_K": 1.9, "conductivity_by_axis_within_one_100_nm_grain_W_per_m_K": {"a": 2.0, "b": 2.2, "c": 1.6}, "frequency_below_which_heat_is_carried_in_100_nm_grains_cm-1": {"50%": 60, "90%": 316}, "percent_of_heat_by_the_lowest_three_branches_in_100_nm_grains": 71, "lattice_thermal_diffusivity_mm2_per_s": 0.89, "isochoric_heat_capacity_MJ_per_m3_K": 2.48, "heat_carriers": {"median_free_path_nm": 15, "median_speed_km_per_s": 2.7, "median_lifetime_ps": 4.6, "percent_of_heat_capacity_that_carries_half_the_heat": 0.69}, "frequency_below_which_heat_is_carried_cm-1": {"50%": 53, "90%": 221}, "percent_of_heat_by_frequency_cm-1": {"0 to 50": 42, "50 to 100": 39, "100 to 150": 7, "150 to 200": 2, "200 to 250": 2, "250 to 300": 1, "300 to 350": 1, "350 to 400": 1, "400 to 450": 1, "450 to 500": 1, "over 500": 4}, "percent_of_heat_by_branch": {"1": 24, "2": 31, "3": 22, "4": 2, "5": 2, "6": 1, "7 to 60": 19}, "modes_that_carry_the_most_heat": [{"branch": 3, "at": "q = (0, 1/9, 0)", "equivalent_wavevectors": 2, "frequency_cm-1": 39, "speed_km_per_s": 5.9, "lifetime_ps": 14, "percent_of_heat": 4.2}, {"branch": 2, "at": "q = (1/3, 1/9, 0)", "equivalent_wavevectors": 4, "frequency_cm-1": 39, "speed_km_per_s": 3.7, "lifetime_ps": 12, "percent_of_heat": 3.3}, {"branch": 1, "at": "q = (0, 0, 1/5)", "equivalent_wavevectors": 2, "frequency_cm-1": 21, "speed_km_per_s": 2.5, "lifetime_ps": 44, "percent_of_heat": 2.9}, {"branch": 3, "at": "q = (1/3, 0, 0)", "equivalent_wavevectors": 2, "frequency_cm-1": 53, "speed_km_per_s": 5.4, "lifetime_ps": 6.6, "percent_of_heat": 2.4}, {"branch": 3, "at": "q = (0, 1/9, 1/5)", "equivalent_wavevectors": 4, "frequency_cm-1": 53, "speed_km_per_s": 4.9, "lifetime_ps": 5.2, "percent_of_heat": 2.2}, {"branch": 3, "at": "q = (0, 0, 1/5)", "equivalent_wavevectors": 2, "frequency_cm-1": 41, "speed_km_per_s": 5.0, "lifetime_ps": 8.0, "percent_of_heat": 2.2}, {"branch": 2, "at": "q = (0, 1/9, 1/5)", "equivalent_wavevectors": 4, "frequency_cm-1": 33, "speed_km_per_s": 3.1, "lifetime_ps": 13, "percent_of_heat": 2.2}, {"branch": 2, "at": "q = (1/3, 1/9, −1/5)", "equivalent_wavevectors": 4, "frequency_cm-1": 41, "speed_km_per_s": 3.4, "lifetime_ps": 9.9, "percent_of_heat": 2.2}], "heat_capacity_weighted_anharmonic_linewidth_percent_of_frequency": 5.3, "cubic_forces_at_classical_thermal_displacements_percent_of_harmonic": 21, "four_phonon_percent_of_heat_carrying_phonons_scattering": 8, "tunnelling_percent_of_conductivity": 27}, "ground_state": {"method": "r²SCAN", "program": "dft", "energy_above_hull_meV_per_atom": 0, "magnetic_order": "none"}, "notes_on_the_results": {"notes": ["The direction of the lowest principal value lies 7° from the normal to a and b.", "The conductivity would be 7% higher without four-phonon scattering, and unchanged in the relaxation-time approximation.", "Our own correction for the longest sound waves, which phono3py's mesh samples poorly, gives 12% of the conductivity.", "The grains' walls are taken to scatter every phonon. The conductivity in grains includes 0.59 W/(m K) of tunnelling, which was calculated again with the walls' scattering added to the modes' widths. The values by axis within one grain include tunnelling.", "Tunnelling isn't calculated again for the mean values without four-phonon scattering and with one isotope of each element, but is held at 0.59 W/(m K).", "By the fitted force constants, the lowest optical mode at Γ is 93 cm⁻¹, moving the atoms mostly along b, with 38% of its kinetic energy on Nb, 29% on La (26% on La1), 20% on O and 13% on K; and the lowest mode of the waves that double the cell, at q = (0, 0, 1/2), is 39 cm⁻¹, moving the atoms mostly along a, with 68% of its kinetic energy on La (38% on La1 and 30% on La2), 16% on O and 15% on Nb. Under 40 cm⁻¹ the fit can be off by tens of cm⁻¹, and can hide a weak instability. A mode can be low because its atoms are heavy, so these shares needn't show which atom is held most loosely.", "At 600 K its phonons are strongly damped. Heat then also shifts their frequencies, which is left out, and can change the value by a third or more.", "A separate calculation of its harmonic spectrum, by frozen waves, found no imaginary mode at its own wavevectors."]}, "run_times": {"this_property": ["Drawing of randomly displaced supercells: 2 s on 4 vCPUs (AMD EPYC).", "r²SCAN single point, 72 runs: from 8 s (60 atoms, 6 k-points) to 33 s (100 atoms, 6 k-points) on 16 vCPUs (AMD EPYC), summing to 19 min.", "r²SCAN single point, 2 runs (60 atoms, 4 k-points): 19 to 22 s each on 4 vCPUs (AMD EPYC).", "r²SCAN DFPT permittivity and Born charges with their ground state (20 atoms, 30 k-points, further k-points of its own for the field's response): 19 s on 16 vCPUs (AMD EPYC).", "phono3py and FourPhonon, phonon Boltzmann transport with three-phonon scattering and randomly sampled four-phonon processes, after a fit of force constants to given forces (20 atoms, 270 three-phonon q-points): 7.9 min on 16 vCPUs (AMD EPYC).", "Together these used 7.2 vCPU-hours."]}}